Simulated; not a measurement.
{"formula": "La3BiNSe", "space_group": "P2_1/m", "property": "orbital make-up of the electronic states", "method": {"name": "r²SCAN+rVV10, with Löwdin's projections of the states", "program": "our DFT code", "known_error": "In our tests on 61 crystals, our DFT code and VASP agreed within 0.05 eV on a centre and 1 point on a share nine times in ten, but another choice of orbitals often changes a share by 10 to 60% of itself, and typically moves a centre by 0.1 eV, or by 0.3 for an early metal's d and 0.7 for a metal's p."}, "notes": ["Our DFT code projects the states on free atoms' orbitals, made orthogonal by Löwdin's method, and our own script averages over energy, so counts and shares are approximate.", "A shell's centre is the mean energy of the middle 80% of its filled states, over all its element's atoms, and its marks are the means around their 10% and 90% points. Its count includes its share of the bonds, so a formally empty shell has one too.", "What a shell has below the lowest energy that is counted, as in the 2s bands of N, O and F, is left out, so its count can be short.", "Energies are from the Fermi level, and states are counted down to −12 eV, or −17 for Bi 6s. A shell may have gaps between its marks, so its centre is a mean and needn't be a level. Weight in a distant band can pull a mark far out, and the centre too.", "Densities of states are of both spins, and are converged to about 5%, except beside narrow peaks and in dips. Those at the Fermi level are averaged over about 0.1 eV, so beside a steep edge they take in its tail.", "The rest of the states lies in shells that aren't named, such as most elements' outer s, or in no orbital, as between the atoms. Most metals' empty p shells aren't projected on, so their neighbours' counts and shares take in part of that weight.", "The d shell of La is wide enough to take in part of the neighbours' states, so its weight in the filled states and at the Fermi level can be too high.", "The f shell of La is empty in the free atom, so its count is mixed in from other states, and its weight in the filled states and at the Fermi level depends much on the projection.", "These states are calculated without spin–orbit coupling, which would split Bi 6p and Se 4p."], "values": {"filled_shells": {"La 5d": {"electrons_per_atom": 1.7, "centre_eV": -2.79, "lower_mark_eV": -5.2, "upper_mark_eV": -0.6}, "La 4f": {"electrons_per_atom": 0.2, "centre_eV": -2.31, "lower_mark_eV": -4.1, "upper_mark_eV": -0.6}, "Bi 6s": {"electrons_per_atom": 1.6, "centre_eV": -10.68, "lower_mark_eV": -10.8, "upper_mark_eV": -10.6}, "Bi 6p": {"electrons_per_atom": 3.7, "centre_eV": -2.12, "lower_mark_eV": -3.1, "upper_mark_eV": -1.4}, "N 2p": {"electrons_per_atom": 3.8, "centre_eV": -2.82, "lower_mark_eV": -3.4, "upper_mark_eV": -1.8}, "Se 4p": {"electrons_per_atom": 4.5, "centre_eV": -4.34, "lower_mark_eV": -4.8, "upper_mark_eV": -3.4}}, "states_at_the_fermi_level_per_eV_per_atom": 0.49, "mean_states_per_eV_per_atom_in_ranges_from_the_fermi_level": {"−1.5 to 0 eV": 0.22, "−0.3 to 0 eV": 0.42, "0 to 0.3 eV": 0.43, "0 to 1.5 eV": 1.54}, "shares_at_the_fermi_level_percent": {"La 5d": 71, "La 4f": 8, "Bi 6p": 4, "N 2p": 3, "Se 4p": 2, "the rest": 12}, "states_at_the_fermi_level_per_eV_per_atom_of_its_element": {"La 5d": 0.69, "La 4f": 0.082, "Bi 6s": 0.004, "Bi 6p": 0.11, "N 2p": 0.096, "Se 4p": 0.058}}, "structure": {"cell": {"a": 9.17, "b": 4.342, "c": 9.555, "beta": 101.76}, "sites": [["La", "2e", 0.0778, 0.25, 0.3277], ["La", "2e", 0.3382, 0.25, 0.9812], ["La", "2e", 0.6032, 0.25, 0.3406], ["Bi", "2e", 0.6788, 0.25, 0.7189], ["N", "2e", 0.5875, 0.25, 0.1036], ["Se", "2e", 0.1519, 0.25, 0.6494]], "relaxed_in": "r²SCAN+rVV10", "starting_structure": "a calculated one from the Alexandria database"}, "ground_state": {"method": "r²SCAN+rVV10", "program": "our DFT code", "energy_above_hull_meV_per_atom": 117, "magnetic_order": "none"}, "notes_on_the_results": {"notes": ["Within 1.5 eV of the Fermi level the density of states, per eV and atom and averaged over about 0.1 eV, is highest (5.87) at +1.45 eV. Within 1.5 eV of the Fermi level it is lowest (0.018) at −0.80 eV."]}, "run_times": {"this_property": ["Our DFT code, r²SCAN+rVV10 single point with density of states (12 atoms, 128 k-points, 840-point k-mesh for the density of states): 1.8 min on 16 vCPUs (Intel Xeon)."]}}